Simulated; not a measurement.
{"fragment": "SiCl3F", "formula": "SiCl3F", "face": "tetragonal MoSi₂(110)", "about": "Part of a network of reactions for the thermal atomic layer deposition of MoSi2 on itself. The slab was cut from the crystal at rev-vdW-DF2's lattice (a = 3.215, c = 7.867 Å), and is 6.8 Å thick, with its lowest 50% of atoms held and Mo and Si outermost. In rev-vdW-DF2 its surface energy is 8% above that of the lowest face that was tried, (112), at chemical potentials midway between those of the film's equilibria with its two neighbouring solids. In rev-vdW-DF2's tests of this slab with Cl, CO and an adatom, a finer k-mesh than the energies' moved an energy of adsorption by up to 0.005 eV (0.2%), a wider cell (where the site was the same) by 0.007 eV (0.3%), and more held layers by 0.04 eV (2.1%), where the percentages are of those energies' mean size. The film is taken to be this form of the crystal, though it may grow in another, or be amorphous.", "method": "Plane-wave PAW DFT. rev-vdW-DF2 made the structures and vibrations, from starts that learned potentials proposed, and r²SCAN+rVV10, optB88-vdW and RPBE are single points on those structures. optB88-vdW is close kin to rev-vdW-DF2, so their agreement shows little, and RPBE has no dispersion, so it binds large fragments too weakly. A star marks what is adsorbed. Each fragment is alone in its cell on a clean face, where a film that grows is crowded and rough. Energies are electronic, with no zero-point energy unless they say so. The slab is Mo28Si56, with its lowest 42 atoms held, in a cell of 1.25 nm² by 25 Å, with a dipole correction. Its k-mesh is 2×2 shifted for structures and 3×3 for energies, which are extrapolated from a Gaussian smearing of 0.2 eV. Each energy had a search for lower electronic states. rev-vdW-DF2's also tested for a magnet, and the other methods have spin only where it found one. Free molecules and solids were relaxed in rev-vdW-DF2 too, in cells and meshes of their own, and each method has one cutoff for them and the slab. Atoms count as bonded within 1.22 times the sum of their covalent radii plus 0.1 Å, and hollows of different stacking aren't told apart. Wavenumbers are with the slab held still, so by the reduced mass the stretch of a bond to one of its atoms is too low, by up to about half where that atom is much the lighter.", "search": "The learned potential PET-MAD relaxed 112 starts, which were made by bringing the free molecule down onto the face, and as that could put its centre on the slab, 72 more that were docked. It then tried 96 changes to the lowest. Another learned potential relaxed 144 more starts. DFT relaxed 2 of the proposed structures.", "known_errors": ["Against 9 binding energies of H, O and small molecules on Ru, Rh and Ir, derived from measurements, the mean absolute error was 0.33 eV (29% of the mean size) in rev-vdW-DF2, 0.49 (43%) in r²SCAN+rVV10, 0.33 (29%) in optB88-vdW and 0.29 (25%) in RPBE. In rev-vdW-DF2, all of them were too strong. RPBE's error is mostly that of NH₃ and two alkanes, which it binds too weakly or not at all. In rev-vdW-DF2, 7 differences between them of over 0.2 eV (0.61 on average) were 25% off, and 100% had the right sign. So rev-vdW-DF2 missed our pass mark (0.2 eV and 25%, with differences under 50% off and 85% right in sign). Trends between faces are barely tested. No measured case had a halogen, a precursor or a large ligand, or was on Mo or a compound.", "A random 75 early fragments were searched again, about three times as hard and from another seed. In rev-vdW-DF2 that found a state over 0.1 eV lower (3% of a mean formation energy) in 6 of them, by at most 0.8 eV. The larger ones among them had had about 50 to 65 starts on PET-MAD, where later ones have 112."], "adsorption_energy_eV": {"reaction": "SiCl3F(g) → SiCl3F*", "rev-vdW-DF2": -1.79, "r²SCAN+rVV10": -1.64, "optB88-vdW": -1.81, "RPBE": -0.39, "range": "1.42 eV, 101% of their mean size (0.17 eV without RPBE)", "signs": "agree"}, "formation_energy_eV": {"reaction": "HF(g) + SiH4(g) + 3 HCl(g) → SiCl3F* + 4 H2(g)", "rev-vdW-DF2": -5.43, "r²SCAN+rVV10": -5.5, "optB88-vdW": -5.58, "RPBE": -3.6, "range": "1.98 eV, 39% of their mean size (0.15 eV without RPBE)", "signs": "agree"}, "desorption": {"about": "Whole, by detailed balance with an ideal gas, assuming that every collision sticks with no barrier, on 15 sites a nm². It may react sooner. The adsorbate's atoms vibrate harmonically on a rigid slab, with imaginary modes and those under 50 cm⁻¹ raised to that, which understates the entropy of what is loosely bound.", "°C": [200, 300, 400], "rev-vdW-DF2_zero_point_change_on_adsorbing_eV": -0.02, "free_energy_of_adsorption_at_10_Pa_eV": {"rev-vdW-DF2": [-0.54, -0.29, -0.05], "r²SCAN+rVV10": [-0.39, -0.14, 0.11], "optB88-vdW": [-0.56, -0.31, -0.07], "RPBE": [0.86, 1.11, 1.36]}, "log10_rate_constant_per_s": {"rev-vdW-DF2": [-1.9, 1.2, 3.4], "r²SCAN+rVV10": [-0.3, 2.6, 4.5], "optB88-vdW": [-2.2, 1.0, 3.2], "RPBE": [13.0, 13.5, 13.9], "range": [15.2, 12.5, 10.7], "range_without_RPBE": [1.9, 1.6, 1.3]}}, "in_rev-vdW-DF2": {"bonded": "Si to 1 Si; Cl to 1 Mo (×3)", "bonds_to_the_slab_Å": {"Si2–Si(s)": [2.42], "Cl3–Mo(s)": [2.6], "Cl4–Mo(s)": [2.56], "Cl5–Mo(s)": [2.57]}, "own_bonds_Å": {"F1–Si2": 1.61, "Si2–Cl3": 2.3, "Si2–Cl4": 2.35, "Si2–Cl5": 2.34}, "bader_charge_e": -0.91, "bader_charges_e": {"F1": -0.84, "Si2": 1.84, "Cl3": -0.65, "Cl4": -0.63, "Cl5": -0.63}, "work_function_eV": {"clean": 4.45, "with_it": 5.08}, "d_band_centre_of_the_bonded_atoms_when_clean_eV": -0.11, "largest_move_of_a_slab_atom_Å": 0.12, "wavenumbers_cm-1": "54 64 67 88 102 168 174 181 194 234 234 271 310 321 830", "poses_and_their_eV_above_it_on_the_structures_mesh": [["Si to 1 Si; Cl to 1 Mo (×3)", 0.0], ["Si to 1 Si; Cl to 1 Mo (×2)", 0.33]], "structure_Å": "F1 0.00 0.00 4.15; Si2 -0.06 0.02 2.54; Cl3 -2.32 0.45 2.53; Cl4 0.60 -2.23 2.49; Cl5 1.37 1.87 2.50; Si(s) -0.02 0.01 0.12; Mo(s) -2.62 0.51 -0.05; Mo(s) 0.82 -2.50 -0.05; Mo(s) 1.69 2.02 -0.05"}, "run_times": ["a search for a fragment's poses with the learned potential PET-MAD (89 atoms): 913 s on 16 vCPUs (AMD EPYC).", "relaxations with a learned potential, and not DFT (89 atoms): 17 s on one shared H100.", "rev-vdW-DF2 relaxation of a slab, 3 runs (84 to 89 atoms): 23 to 86 s each on 16 vCPUs (AMD EPYC, Intel Xeon).", "rev-vdW-DF2 single point on a slab, with a search for lower electronic states, 3 runs (84 to 89 atoms): 23 to 787 s each on 16 vCPUs (AMD EPYC, Intel Xeon).", "r²SCAN+rVV10 single point on a slab, with a search for lower electronic states, 2 runs (84 to 89 atoms): 89 to 337 s each on 16 vCPUs (AMD EPYC, Intel Xeon).", "optB88-vdW single point on a slab, with a search for lower electronic states, 2 runs (84 to 89 atoms): 34 to 127 s each on 16 vCPUs (AMD EPYC, Intel Xeon).", "RPBE single point on a slab, with a search for lower electronic states, 2 runs (84 to 89 atoms): 37 to 43 s each on 16 vCPUs (AMD EPYC).", "rev-vdW-DF2 force constants of an adsorbate by finite differences in the DFT code (89 atoms): 481 s on 16 vCPUs (AMD EPYC)."]}